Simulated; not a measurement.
{"formula": "SrTiO3", "space_group": "R-3c", "property": "electronic permittivity and Born charges", "method": {"name": "HSE06 perturbation theory, with the ions held, on the structure from r²SCAN", "program": "dft", "known_error": "In our tests of HSE06 on 19 crystals without moments, the electronic permittivity was typically 2% from the measured one, and at worst 35% too low."}, "notes": ["The indices and the reflectance, at normal incidence, hold well below the gap and above the vibrations, and the polarisability is by Clausius and Mossotti's relation. A single permittivity is a mean over directions, and the single index and the reflectance follow from the mean electronic permittivity. The principal indices are listed lowest first, and the birefringence is their spread.", "Tensors have x along a and y in the plane of a and b, and a Born tensor is that of the atom at its site's listed position, with a row for each direction of the field.", "The remaining notes are on the crystal's structure and ground state.", "The gap in r²SCAN is typically 20 to 30% too narrow, by our tests."], "caution": "Some of these results are doubtful; see the notes after them.", "structure": {"cell": {"a": 5.526, "c": 13.518}, "sites": [["Sr", "6a", 0, 0, 0.25], ["Ti", "6b", 0, 0, 0], ["O", "18e", 0.4815, 0, 0.25]], "relaxed_in": "r²SCAN", "starting_structure": "a calculated one from the Open Quantum Materials Database"}, "values": {"electronic_permittivity": 5.08, "refractive_index": 2.25, "principal_refractive_indices": [2.253, 2.255, 2.255], "birefringence": 0.003, "reflectance_below_the_gap": 0.149, "electronic_polarisability_Å3_per_formula_unit": 8.2, "electronic_permittivity_tensor": [[5.09, 0, 0], [0, 5.09, 0], [0, 0, 5.07]], "born_charges_e": [{"site": "Sr", "mean": 2.52, "tensor": [[2.53, 0, 0], [0, 2.53, 0], [0, 0, 2.51]]}, {"site": "Ti", "mean": 6.87, "tensor": [[6.88, -0.19, 0], [0.19, 6.88, 0], [0, 0, 6.86]]}, {"site": "O", "mean": -3.13, "tensor": [[-1.95, 0, 0], [0, -4.32, -1.68], [0, -1.69, -3.12]]}]}, "measured": ["The measured electronic permittivity is 5.1, for light of 0.9 eV, at 300 K, by ellipsometry, on a single crystal, for the crystal whose published structure has space group Pm-3m (Rössle et al., arXiv:1309.1245, 2013).", "The measured refractive index is 2.264, for light of 2,000 nm, by minimum deviation in a prism, on a single crystal, for the crystal whose published structure has space group Pm-3m (Bond, Journal of Applied Physics, 1965).", "An index that is measured with visible or near-infrared light lies above its long-wavelength limit, and the more so the nearer the light is to the gap.", "Measured on SrTiO3 (perovskite, Pm-3m): electronic permittivity 5.2.", "Measured on SrTiO3 (Pm-3m): electronic permittivity 6.1 (refractive index squared).", "Measured on SrTiO3 (cubic, Pm-3m): refractive index 2.4082 (at 589 nm).", "Measured on SrTiO3 (Pm-3m): refractive index 2.49 (average index).", "Measured on SrTiO3 (Pm-3m): refractive index 2.3977 (at 610 nm).", "Measured on SrTiO3 (phase not stated): size of the birefringence 0.0024 (single crystal, fully 18O-substituted, approximate low-temperature maximum, under 1.40 kV/cm along [110], rotating analyzer).", "Measured on SrTiO3 (phase not stated): size of the birefringence 0.001 (single crystal, 99% 18O-substituted, ferroelectric, approximate low-temperature maximum, zero field, rotating analyzer)."], "ground_state": {"method": "r²SCAN", "program": "dft", "energy_above_hull_meV_per_atom": 0, "magnetic_order": "none"}, "notes_on_the_results": {"notes": ["The structure's stability wasn't tested in HSE06. In r²SCAN a vibration at Γ is imaginary, at 92i cm⁻¹."]}, "run_times": {"this_property": ["HSE06 single point (10 atoms, 50 k-points): 10 s on 16 vCPUs (AMD EPYC).", "HSE06 DFPT permittivity and Born charges with their ground state, 2 runs (10 atoms): 2.4 min (50 k-points) and 6.1 min (5×5×5 k-mesh, 6×6×6 k-mesh for the field's response in a reduced basis, 10×10×10 k-mesh for the sum of the electric susceptibility, 3×3×3 k-mesh for the exact exchange in that response) on 16 vCPUs (AMD EPYC).", "Together these used 2.3 vCPU-hours."]}}